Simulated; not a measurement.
{"formula": "EuMnO3", "space_group": "Pnma", "property": "the elastic constants, and the bulk, shear and Young's moduli", "method": {"name": "small strains, starting from the crystal as relaxed in revPBE+D3", "program": "our DFT code", "run_in": "revPBE+D3", "as_run": ["Our DFT code strained the relaxed crystal, in revPBE+D3."], "in_general": "The cell is strained slightly along each independent direction, its atoms are relaxed, and the elastic constants are read from the stresses, in the ground state's own method and magnetic order. The moduli are Hill's means for a dense polycrystal at 0 K. They say how a perfect crystal gives at first, and nothing of when it yields or breaks. Our DFT code, VASP or ABINIT gives the forces and stresses, and our own scripts fit the constants to them. Outside our DFT code they also relax the atoms, and they correct VASP's stress for its cutoff.", "caveats": ["The ground state's runs didn't search the filling of the open d or f shell, so a state of lower energy, perhaps with a gap, may have been missed."]}, "notes": ["Our DFT code strained the relaxed crystal, in revPBE+D3."], "values": {"bulk_modulus_in_GPa": 159, "shear_modulus_in_GPa": 71, "Young's_modulus_in_GPa": 184}, "structure": {"cell": {"a": 5.427, "b": 7.648, "c": 5.406}, "sites": [["Eu", "4c", 0.0347, 0.25, 0.4939], ["Mn", "4a", 0, 0, 0], ["O", "4c", 0.4905, 0.25, 0.5655], ["O", "8d", 0.2154, 0.5343, 0.7155]], "relaxed_in": "revPBE+D3", "starting_structure": "a measured one from the Crystallography Open Database"}, "notes_on_the_results": {"notes": ["Elastic constants in GPa (atoms relaxed under strains of about 2%, x along a and y in the plane of a and b): C₁₁ = 228, C₁₂ = 106, C₁₃ = 108, C₂₂ = 242, C₂₃ = 140, C₃₃ = 256, C₄₄ = 88.5, C₅₅ = 56.3, C₆₆ = 93.3.", "A polycrystal, by Hill's mean: bulk modulus 159 GPa, shear modulus 70.6 GPa, Young's modulus 184 GPa, Poisson's ratio 0.31."]}, "run_times": {"this_calculation": ["Our DFT code, revPBE+D3 relaxation in a fixed cell for the elastic constants, 7 runs (20 atoms, 1,152 k-points, spin-polarised): from 3.4 min (3 steps) to 16 min (6 steps) on 16 vCPUs (AMD EPYC), summing to 72 min."]}}